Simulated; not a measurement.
{"series": "on amorphous SiO₂ with 4.1 OH per nm²: first SiHL₃ binds at O–H and loses L as HL; then the grafted group loses L as HL to another O–H; and in this step the grafted group loses L as HL to another O–H", "what_changes": "the ligand L", "about": "These values are gathered from the members' own records, and the series may have further members that aren't given here. A pair of members is compared in the methods that have both. The methods disagree on it if two put it in opposite orders, each by more than any stated margin, and it's otherwise too close to tell if one is within that margin. Signs are counted likewise. A percentage is null where the mean size is within the margin. Agreement between methods doesn't show that they're right.", "quantities": [{"quantity": "the barrier from the lowest earlier minimum on the surface to the saddle, in eV", "methods_and_checks": ["Plane-wave PAW DFT on slabs in the DFT code, with no zero-point terms. A learned potential proposed the structures, r²SCAN+rVV10 converged them, and any other method is a single point on those. This sort of step missed our check against measurements. Against 4 measured apparent activation energies, of silanes with silica's OH and of water with Al–CH₃, with zero-point terms added, r²SCAN+rVV10 was off by 0.27 eV on average (31% of their mean size), and too low in 2. On the same structures the error was 0.26 eV (30%) in HSE06-D3(BJ), 0.28 eV (33%) in rev-vdW-DF2, 0.48 eV (56%) in RPBE. Of 5 differences over 0.3 eV between those cases, r²SCAN+rVV10 had the right sign in 3, and was off by 0.45 eV (55%) on average. One reference was measured in supercritical CO₂, and one is our slope through two measured rates. No barrier of a metal precursor, or on a nitride, was checked. As a rough test of energies, one molecule's ligand exchanges in r²SCAN+rVV10 released this share of a whole cycle's measured heat, which includes the film's condensation: 72% for Al₂O₃. RPBE has no dispersion term, so can put a state that dispersion binds, as it does a large adsorbed molecule, far too high. The methods' agreement is therefore also counted without it. A value “on a cluster” is a hybrid's on the slab, corrected to the named method on a cluster that is cut from it, and so isn't independent of that hybrid's."], "members": [{"member": "Cl", "note": "Its own record lists a doubt. Its step draws two distant sites together, and its energies may be far lower at a closer pair. Its first exchange was kept to paired silanols, and so may be at another site than that exchange's own record has. It lies at whichever site of one amorphous patch its own search chose, so a difference from another member can be that of their sites.", "r²SCAN+rVV10": 2.16, "CCSD(T) on a cluster": 2.31, "HSE06-D3(BJ)": 2.24, "rev-vdW-DF2": 2.02, "RPBE": 2.36, "ωB97M-V": 2.27}, {"member": "NMe₂", "note": "Its own record lists a doubt. Its step draws two distant sites together, and its energies may be far lower at a closer pair. Its first exchange was kept to paired silanols, and so may be at another site than that exchange's own record has. Its largest rise ends at a product far above its lowest. It lies at whichever site of one amorphous patch its own search chose, so a difference from another member can be that of their sites.", "r²SCAN+rVV10": 0.62, "CCSD(T) on a cluster": 0.68, "HSE06-D3(BJ)": 0.67, "rev-vdW-DF2": 0.55, "RPBE": 0.8, "ωB97M-V": 0.68}], "agreement": {"margin": 0.03, "all methods but CCSD(T) on a cluster and RPBE": {"on_each_member's_sign": {"agree": 2, "disagree": 0}, "on_each_pair's_order": {"agree": 1, "disagree": 0}}, "all methods": {"on_each_member's_sign": {"agree": 2, "disagree": 0}, "on_each_pair's_order": {"agree": 1, "disagree": 0}}, "HSE06-D3(BJ) against r²SCAN+rVV10": {"on_each_member's_sign": {"agree": 2, "disagree": 0}, "on_each_pair's_order": {"agree": 1, "disagree": 0}, "mean_difference": 0.065, "mean_absolute_difference_as_percent_of_the_mean_size": 4.7, "mean_absolute_difference_in_changes_between_members_as_percent_of_their_mean_size": 1.9}, "rev-vdW-DF2 against r²SCAN+rVV10": {"on_each_member's_sign": {"agree": 2, "disagree": 0}, "on_each_pair's_order": {"agree": 1, "disagree": 0}, "mean_difference": -0.105, "mean_absolute_difference_as_percent_of_the_mean_size": 7.6, "mean_absolute_difference_in_changes_between_members_as_percent_of_their_mean_size": 4.5}, "ωB97M-V against r²SCAN+rVV10": {"on_each_member's_sign": {"agree": 2, "disagree": 0}, "on_each_pair's_order": {"agree": 1, "disagree": 0}, "mean_difference": 0.085, "mean_absolute_difference_as_percent_of_the_mean_size": 6.1, "mean_absolute_difference_in_changes_between_members_as_percent_of_their_mean_size": 3.2}, "CCSD(T) on a cluster against r²SCAN+rVV10": {"on_each_member's_sign": {"agree": 2, "disagree": 0}, "on_each_pair's_order": {"agree": 1, "disagree": 0}, "mean_difference": 0.105, "mean_absolute_difference_as_percent_of_the_mean_size": 7.6, "mean_absolute_difference_in_changes_between_members_as_percent_of_their_mean_size": 5.8}, "RPBE against r²SCAN+rVV10": {"on_each_member's_sign": {"agree": 2, "disagree": 0}, "on_each_pair's_order": {"agree": 1, "disagree": 0}, "mean_difference": 0.19, "mean_absolute_difference_as_percent_of_the_mean_size": 13.7, "mean_absolute_difference_in_changes_between_members_as_percent_of_their_mean_size": 1.3}}}, {"quantity": "the largest rise on the whole way from the reactants to the products, any desorption included, in eV", "methods_and_checks": ["Plane-wave PAW DFT on slabs in the DFT code, with no zero-point terms. A learned potential proposed the structures, r²SCAN+rVV10 converged them, and any other method is a single point on those. This sort of step missed our check against measurements. Against 4 measured apparent activation energies, of silanes with silica's OH and of water with Al–CH₃, with zero-point terms added, r²SCAN+rVV10 was off by 0.27 eV on average (31% of their mean size), and too low in 2. On the same structures the error was 0.26 eV (30%) in HSE06-D3(BJ), 0.28 eV (33%) in rev-vdW-DF2, 0.48 eV (56%) in RPBE. Of 5 differences over 0.3 eV between those cases, r²SCAN+rVV10 had the right sign in 3, and was off by 0.45 eV (55%) on average. One reference was measured in supercritical CO₂, and one is our slope through two measured rates. No barrier of a metal precursor, or on a nitride, was checked. As a rough test of energies, one molecule's ligand exchanges in r²SCAN+rVV10 released this share of a whole cycle's measured heat, which includes the film's condensation: 72% for Al₂O₃. RPBE has no dispersion term, so can put a state that dispersion binds, as it does a large adsorbed molecule, far too high. The methods' agreement is therefore also counted without it. A value “on a cluster” is a hybrid's on the slab, corrected to the named method on a cluster that is cut from it, and so isn't independent of that hybrid's."], "members": [{"member": "Cl", "note": "Its own record lists a doubt. Its step draws two distant sites together, and its energies may be far lower at a closer pair. Its first exchange was kept to paired silanols, and so may be at another site than that exchange's own record has. It lies at whichever site of one amorphous patch its own search chose, so a difference from another member can be that of their sites.", "r²SCAN+rVV10": 2.16, "CCSD(T) on a cluster": 2.31, "HSE06-D3(BJ)": 2.24, "rev-vdW-DF2": 2.02, "RPBE": 2.36, "ωB97M-V": 2.27}, {"member": "NMe₂", "note": "Its own record lists a doubt. Its step draws two distant sites together, and its energies may be far lower at a closer pair. Its first exchange was kept to paired silanols, and so may be at another site than that exchange's own record has. Its largest rise ends at a product far above its lowest. It lies at whichever site of one amorphous patch its own search chose, so a difference from another member can be that of their sites.", "r²SCAN+rVV10": 1.78, "CCSD(T) on a cluster": 1.74, "HSE06-D3(BJ)": 1.83, "rev-vdW-DF2": 1.66, "RPBE": 1.42, "ωB97M-V": 1.77}], "agreement": {"margin": 0.03, "all methods but CCSD(T) on a cluster and RPBE": {"on_each_member's_sign": {"agree": 2, "disagree": 0}, "on_each_pair's_order": {"agree": 1, "disagree": 0}}, "all methods": {"on_each_member's_sign": {"agree": 2, "disagree": 0}, "on_each_pair's_order": {"agree": 1, "disagree": 0}}, "HSE06-D3(BJ) against r²SCAN+rVV10": {"on_each_member's_sign": {"agree": 2, "disagree": 0}, "on_each_pair's_order": {"agree": 1, "disagree": 0}, "mean_difference": 0.065, "mean_absolute_difference_as_percent_of_the_mean_size": 3.3, "mean_absolute_difference_in_changes_between_members_as_percent_of_their_mean_size": 7.9}, "rev-vdW-DF2 against r²SCAN+rVV10": {"on_each_member's_sign": {"agree": 2, "disagree": 0}, "on_each_pair's_order": {"agree": 1, "disagree": 0}, "mean_difference": -0.13, "mean_absolute_difference_as_percent_of_the_mean_size": 6.6, "mean_absolute_difference_in_changes_between_members_as_percent_of_their_mean_size": 5.3}, "ωB97M-V against r²SCAN+rVV10": {"on_each_member's_sign": {"agree": 2, "disagree": 0}, "on_each_pair's_order": {"agree": 1, "disagree": 0}, "mean_difference": 0.05, "mean_absolute_difference_as_percent_of_the_mean_size": 3.0, "mean_absolute_difference_in_changes_between_members_as_percent_of_their_mean_size": 31.6}, "CCSD(T) on a cluster against r²SCAN+rVV10": {"on_each_member's_sign": {"agree": 2, "disagree": 0}, "on_each_pair's_order": {"agree": 1, "disagree": 0}, "mean_difference": 0.055, "mean_absolute_difference_as_percent_of_the_mean_size": 4.8, "mean_absolute_difference_in_changes_between_members_as_percent_of_their_mean_size": 50.0}, "RPBE against r²SCAN+rVV10": {"on_each_member's_sign": {"agree": 2, "disagree": 0}, "on_each_pair's_order": {"agree": 1, "disagree": 0}, "mean_difference": -0.08, "mean_absolute_difference_as_percent_of_the_mean_size": 14.2, "mean_absolute_difference_in_changes_between_members_as_percent_of_their_mean_size": 147.4}}}, {"quantity": "the reaction energy, in eV", "methods_and_checks": ["Plane-wave PAW DFT on slabs in the DFT code, with no zero-point terms. A learned potential proposed the structures, r²SCAN+rVV10 converged them, and any other method is a single point on those. This sort of step missed our check against measurements. Against 4 measured apparent activation energies, of silanes with silica's OH and of water with Al–CH₃, with zero-point terms added, r²SCAN+rVV10 was off by 0.27 eV on average (31% of their mean size), and too low in 2. On the same structures the error was 0.26 eV (30%) in HSE06-D3(BJ), 0.28 eV (33%) in rev-vdW-DF2, 0.48 eV (56%) in RPBE. Of 5 differences over 0.3 eV between those cases, r²SCAN+rVV10 had the right sign in 3, and was off by 0.45 eV (55%) on average. One reference was measured in supercritical CO₂, and one is our slope through two measured rates. No barrier of a metal precursor, or on a nitride, was checked. As a rough test of energies, one molecule's ligand exchanges in r²SCAN+rVV10 released this share of a whole cycle's measured heat, which includes the film's condensation: 72% for Al₂O₃. RPBE has no dispersion term, so can put a state that dispersion binds, as it does a large adsorbed molecule, far too high. The methods' agreement is therefore also counted without it. A value “on a cluster” is a hybrid's on the slab, corrected to the named method on a cluster that is cut from it, and so isn't independent of that hybrid's."], "members": [{"member": "Cl", "note": "Its own record lists a doubt. Its step draws two distant sites together, and its energies may be far lower at a closer pair. Its first exchange was kept to paired silanols, and so may be at another site than that exchange's own record has. It lies at whichever site of one amorphous patch its own search chose, so a difference from another member can be that of their sites.", "r²SCAN+rVV10": 1.16, "HSE06-D3(BJ)": 1.25, "rev-vdW-DF2": 1.06, "RPBE": 1.0, "ωB97M-V": 1.1}, {"member": "NMe₂", "note": "Its own record lists a doubt. Its step draws two distant sites together, and its energies may be far lower at a closer pair. Its first exchange was kept to paired silanols, and so may be at another site than that exchange's own record has. Its largest rise ends at a product far above its lowest. It lies at whichever site of one amorphous patch its own search chose, so a difference from another member can be that of their sites.", "r²SCAN+rVV10": 1.05, "HSE06-D3(BJ)": 1.09, "rev-vdW-DF2": 0.9, "RPBE": 0.48, "ωB97M-V": 1.04}], "agreement": {"margin": 0.03, "all methods but RPBE": {"on_each_member's_sign": {"agree": 2, "disagree": 0}, "on_each_pair's_order": {"agree": 1, "disagree": 0}}, "all methods": {"on_each_member's_sign": {"agree": 2, "disagree": 0}, "on_each_pair's_order": {"agree": 1, "disagree": 0}}, "HSE06-D3(BJ) against r²SCAN+rVV10": {"on_each_member's_sign": {"agree": 2, "disagree": 0}, "on_each_pair's_order": {"agree": 1, "disagree": 0}, "mean_difference": 0.065, "mean_absolute_difference_as_percent_of_the_mean_size": 5.9, "mean_absolute_difference_in_changes_between_members_as_percent_of_their_mean_size": 45.5}, "rev-vdW-DF2 against r²SCAN+rVV10": {"on_each_member's_sign": {"agree": 2, "disagree": 0}, "on_each_pair's_order": {"agree": 1, "disagree": 0}, "mean_difference": -0.125, "mean_absolute_difference_as_percent_of_the_mean_size": 11.3, "mean_absolute_difference_in_changes_between_members_as_percent_of_their_mean_size": 45.5}, "ωB97M-V against r²SCAN+rVV10": {"on_each_member's_sign": {"agree": 2, "disagree": 0}, "on_each_pair's_order": {"agree": 1, "disagree": 0}, "mean_difference": -0.035, "mean_absolute_difference_as_percent_of_the_mean_size": 3.2, "mean_absolute_difference_in_changes_between_members_as_percent_of_their_mean_size": 45.5}, "RPBE against r²SCAN+rVV10": {"on_each_member's_sign": {"agree": 2, "disagree": 0}, "on_each_pair's_order": {"agree": 1, "disagree": 0}, "mean_difference": -0.365, "mean_absolute_difference_as_percent_of_the_mean_size": 33.0, "mean_absolute_difference_in_changes_between_members_as_percent_of_their_mean_size": 372.7}}}]}